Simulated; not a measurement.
{"formula": "CaCuGa2Al", "space_group": "I-4m2", "property": "relaxed structure and formation energy", "method": {"name": "r²SCAN", "program": "dft", "known_error": "On alloys and other crystals with few anions or none in our tests, it missed measured formation enthalpies by 0.05 eV per atom and volumes by 1.5% on average. Its competing phases and elements may have used any of our builds. Put on one zero, their energies agreed within 0.13 meV per atom in nine of ten, but about one magnetic run in fifty ended in another state."}, "notes": ["A learned potential took the relaxation's first steps, and DFT finished it. No distortion of lower symmetry was looked for, except any that an order of spins or orbitals brings, so the crystal may be unstable against one.", "The hull is built from a list of measured and predicted phases of these elements, in the same method. Most of those were relaxed by a learned potential and then loosely by DFT, which in a few left the potential's cell as it was.", "In our tests the cohesive energies of 22 transition metals missed by 0.4 eV per atom on average, and a compound carries its elements' errors in proportion.", "The states at the Fermi level are averaged over about 0.1 eV.", "The formation energy is relative to fcc Ca, fcc Cu, α-Ga and fcc Al.", "Our list of phases has no other structure of this formula, so none was compared."], "structure": {"cell": {"a": 4.078, "c": 11.016}, "sites": [["Ca", "2a", 0, 0, 0], ["Cu", "2c", 0, 0.5, 0.25], ["Ga", "4e", 0, 0, 0.3865], ["Al", "2d", 0, 0.5, 0.75]], "relaxed_in": "r²SCAN", "before_relaxation": {"source": "a calculated one from the Alexandria database", "space_group": "I-4m2", "cell": {"a": 4.084, "c": 11.272}, "sites": [["Ca", "2a", 0, 0, 0], ["Cu", "2c", 0, 0.5, 0.25], ["Ga", "4e", 0, 0, 0.3873], ["Al", "2d", 0, 0.5, 0.75]]}}, "values": {"formation_energy_eV_per_atom": -0.413, "energy_above_hull_meV_per_atom": 43, "cohesive_energy_eV_per_atom": 3.46, "band_gap_eV": 0.0, "states_at_fermi_level_per_eV_per_atom": 0.36, "unenhanced_sommerfeld_coefficient_mJ_per_K2_per_mol_of_atoms": 0.85, "density_g_per_cm3": 4.9, "volume_Å3_per_atom": 18.32, "magnetic_order": "none", "dimensions_of_bonding": 3, "is_polar": false, "nearest_neighbours_Å": {"Ga–Ga": 2.5, "Cu–Ga": 2.53, "Ga–Al": 2.53, "Ca–Ga": 3.14}, "neighbours": {"Ca": "8 Ga at 3.14 Å, 4 Cu at 3.43 Å and 4 Al at 3.43 Å", "Cu": "4 Ga at 2.53 Å, 4 Al at 2.88 Å and 4 Ca at 3.43 Å [distorted cuboctahedron]", "Ga": "1 Ga at 2.50 Å, 2 Cu at 2.53 Å, 2 Al at 2.53 Å and 4 Ca at 3.14 Å", "Al": "4 Ga at 2.53 Å, 4 Cu at 2.88 Å and 4 Ca at 3.43 Å [distorted cuboctahedron]"}, "lowest_mixture_of_other_formulas": [{"formula": "CaGa2", "space_group": "P6_3/mmc", "share_of_atoms": 0.6, "formation_energy_eV_per_atom": -0.601, "structure_is_from": "the Materials Project"}, {"formula": "CuAl", "space_group": "C2/m", "share_of_atoms": 0.4, "formation_energy_eV_per_atom": -0.238, "structure_is_from": "the Materials Project"}], "energy_above_that_mixture_meV_per_atom": 43}, "notes_on_the_results": {"notes": ["No moments survive from a start with parallel spins."]}, "run_times": {"relaxation_and_ground_state": ["The learned potential PET-MAD, first guess at the structure, which DFT may not use (5 atoms): 11 s on 4 vCPUs (AMD EPYC).", "r²SCAN single point, 4 runs (5 atoms): from 7 s (400 k-points, light settings) to 12 s (972 k-points) on 4 vCPUs (AMD EPYC), summing to 37 s.", "r²SCAN relaxation, 2 runs (5 atoms): 12 s (400 k-points, 4 steps) and 26 s (972 k-points, 5 steps) on 4 vCPUs (AMD EPYC).", "r²SCAN single point with band energies (5 atoms, 512 k-points, bands at 210 k-points): 20 s on 4 vCPUs (AMD EPYC).", "Together these used 7.1 vCPU-minutes."]}}